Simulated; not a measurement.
{"subject": "Segregation of Se to the coincidence interface of Cu(111) with bcc Ta(110)", "series": ["Guests at the coincidence interface of Cu(111) with bcc Ta(110), in which the guest changes", "Se at the interfaces of Cu (fcc), in which the other material or the faces that meet changes"], "method": "Plane-wave PAW r²SCAN, at a cutoff of 450 eV, with no spin–orbit coupling, zero-point energy or entropy. The periodic cell has 138 sites and one guest for every 0.78 nm² of the interface, 8.8 Å from its images. Its size is fixed, and its second interface, whose atoms are held, is 14.7 Å away across the Cu. The learned potential PET-MAD proposed forms at the interface from 43 starts. r²SCAN relaxed 7 of those forms, mostly the likeliest to be lowest. The perfect crystal, in a cell of 108 sites, was searched likewise. The starts had the guest both on sites and in holes, and an atom that it replaces goes to the perfect crystal. A guest beside a vacancy wasn't tried, and a large one may lie lower there. Nor was it tried on the sites of the Ta or inside that, where it may lie lower. Relaxations ran to 0.015 eV/Å, looser than the program's default, on 5 k-points with a Gaussian smearing of 0.25 eV. Each energy is a single point on 31 k-points, at a smearing of 0.15 eV, with a search for lower electronic states, extrapolated to no smearing. In those the program solves a few k-points and interpolates to the rest, which isn't its default, and the search's trials take a coarser mesh. The other cells' meshes are about as dense. The other methods are such single points on r²SCAN's lowest structures, scaled to their own volume of Cu: PBEsol (360 eV, lengths × 0.9964) and RPBE (360 eV, lengths × 1.0269). Neighbours are an element's atoms up to 1.25 times as far as its nearest. A segregation energy is a form's energy less that of the guest's lowest form in the perfect crystal, so a negative one means that the interface binds it. Whether the guest would dissolve or precipitate isn't tested.", "known_errors": "In our tests on 6 cases at interfaces, twice the area moved the lowest segregation energy by 0.04 eV on average (8% of the mean size, and at most 0.11 eV), and the change in the work of separation by 0.07 eV on average (8% of the mean size, and at most 0.18 eV). Harder searches on other potentials found a form over 0.05 eV lower, in the bulk or at the interface, in none of 20 random cases, and on the faces in 4 of 20. None of those tests had a compound wire or SiO2. ", "lab_check": "Too few measurements could be compared to pass or fail our segregation energies at interfaces. Against the only one, a loosely measured enthalpy at Al's interface with Al₂O₃, r²SCAN bound the guest too weakly, by 57% of the measured size.", "clean_interface": {"method": "r²SCAN", "surface_cells_of_wire_and_partner": [14, 10], "angle_between_their_shortest_lattice_vectors_deg": 10.2, "wire_strain_percent": 0, "partner_principal_strains_percent": [3.1, -2.7], "wire_thickness_A": 14.7, "partner_thickness_A": 9.2, "wire_atoms_in_a_full_layer": 14, "wire_atoms_added_at_the_interface": 0, "wires_outer_layers": [{"atoms": 14, "spacing_from_the_partners_first_layer_A": 2.31}], "pairs_across_the_interface": {"Cu-Ta": {"shortest_A": 2.53, "within_3.62_A": {"pairs_per_nm2": 58.1, "mean_A": 2.99}}}, "work_of_separation_J_m2": 3.49, "work_of_parting_one_layer_within_the_wire_J_m2": 3.08, "found_by": "learned potentials' searches over translations and the number of the wire's atoms, with the lowest forms relaxed in r²SCAN. The orientation and termination were chosen, and the interface was kept sharp."}, "in_the_perfect_crystal": [{"form": "in place of Cu", "r²SCAN": {"site_without_the_guest": {"neighbours": "12 Cu at a mean 2.53 Å", "Voronoi_volume_A3": 11.4}, "guest_to_neighbours_A": {"Cu": [2.59, 2.59, 2.59, 2.59, 2.59, 2.59, 2.59, 2.59, 2.59, 2.59, 2.6, 2.6]}, "guest_Voronoi_volume_A3": 12.3, "largest_move_of_the_host_A": 0.07, "guest_Bader_charge_e": -0.54}}], "at_the_interface": [{"form": "in place of Cu, 1.0 Å from the plane (the roomiest site)", "such_places_per_nm2": 1.29, "r²SCAN": {"site_without_the_guest": {"neighbours": "9 Cu at a mean 2.60 Å and 4 Ta at a mean 2.98 Å", "Voronoi_volume_A3": 13.2}, "guest_off_that_site_A": 0.4, "guest_to_neighbours_A": {"Cu": [2.4, 2.4, 2.69, 2.76, 2.87, 2.91, 2.99], "Ta": [2.52, 2.73, 2.93, 2.97]}, "guest_Voronoi_volume_A3": 14.4, "largest_move_of_the_host_A": 0.13, "guest_Bader_charge_e": -0.83, "segregation_energy_eV": -0.86}}, {"form": "in place of Cu, 1.0 Å from the plane", "such_places_per_nm2": 1.29, "r²SCAN": {"site_without_the_guest": {"neighbours": "9 Cu at a mean 2.60 Å and 4 Ta at a mean 2.97 Å", "Voronoi_volume_A3": 13.2}, "guest_off_that_site_A": 0.38, "guest_to_neighbours_A": {"Cu": [2.42, 2.42, 2.74, 2.75, 2.81, 2.82], "Ta": [2.52, 2.7, 2.91, 2.98]}, "guest_Voronoi_volume_A3": 14.4, "largest_move_of_the_host_A": 0.14, "guest_Bader_charge_e": -0.84, "segregation_energy_eV": -0.85}}, {"form": "in place of Cu, 1.0 Å from the plane", "such_places_per_nm2": 1.29, "r²SCAN": {"site_without_the_guest": {"neighbours": "9 Cu at a mean 2.58 Å and 3 Ta at a mean 2.84 Å", "Voronoi_volume_A3": 13.0}, "guest_off_that_site_A": 0.48, "guest_to_neighbours_A": {"Cu": [2.39, 2.46, 2.58, 2.74, 2.85], "Ta": [2.55, 2.74, 2.81, 3.08]}, "guest_Voronoi_volume_A3": 14.3, "largest_move_of_the_host_A": 0.25, "guest_Bader_charge_e": -0.83, "segregation_energy_eV": -0.82}}, {"form": "in place of Cu, 1.0 Å from the plane", "such_places_per_nm2": 1.29, "r²SCAN": {"site_without_the_guest": {"neighbours": "9 Cu at a mean 2.58 Å and 3 Ta at a mean 2.84 Å", "Voronoi_volume_A3": 12.9}, "guest_off_that_site_A": 0.46, "guest_to_neighbours_A": {"Cu": [2.39, 2.47, 2.57, 2.76, 2.81, 2.98], "Ta": [2.55, 2.73, 2.78, 3.12]}, "guest_Voronoi_volume_A3": 14.3, "largest_move_of_the_host_A": 0.21, "guest_Bader_charge_e": -0.84, "segregation_energy_eV": -0.81}}, {"form": "in place of Cu, 1.1 Å from the plane", "such_places_per_nm2": 1.29, "r²SCAN": {"site_without_the_guest": {"neighbours": "9 Cu at a mean 2.56 Å and 3 Ta at a mean 2.91 Å", "Voronoi_volume_A3": 13.0}, "guest_off_that_site_A": 0.47, "guest_to_neighbours_A": {"Cu": [2.35, 2.43, 2.68, 2.76, 2.78], "Ta": [2.52, 2.77, 2.79]}, "guest_Voronoi_volume_A3": 14.4, "largest_move_of_the_host_A": 0.28, "guest_Bader_charge_e": -0.82, "segregation_energy_eV": -0.79}}, {"form": "in place of Cu, 1.1 Å from the plane", "such_places_per_nm2": 1.29, "r²SCAN": {"site_without_the_guest": {"neighbours": "9 Cu at a mean 2.57 Å and 3 Ta at a mean 2.89 Å", "Voronoi_volume_A3": 13.1}, "guest_off_that_site_A": 0.53, "guest_to_neighbours_A": {"Cu": [2.37, 2.45, 2.67, 2.77, 2.79, 2.85], "Ta": [2.51, 2.71, 2.85, 3.1]}, "guest_Voronoi_volume_A3": 14.5, "largest_move_of_the_host_A": 0.3, "guest_Bader_charge_e": -0.84, "segregation_energy_eV": -0.77}}, {"form": "in place of Cu, 3.4 Å from the plane (the tightest site)", "such_places_per_nm2": 1.29, "r²SCAN": {"site_without_the_guest": {"neighbours": "12 Cu at a mean 2.52 Å", "Voronoi_volume_A3": 11.2}, "guest_to_neighbours_A": {"Cu": [2.51, 2.51, 2.51, 2.52, 2.53, 2.58, 2.59, 2.62, 2.62, 2.63, 2.63, 2.72]}, "guest_Voronoi_volume_A3": 12.1, "largest_move_of_the_host_A": 0.09, "guest_Bader_charge_e": -0.55, "segregation_energy_eV": 0.01}}], "lowest_form": {"segregation_energy_eV": {"r²SCAN": -0.86, "PBEsol": -0.75, "RPBE": -0.86}, "agreement": "The methods agree on the sign. In r²SCAN, PBEsol and RPBE the interface binds the guest. They span 0.11 eV, or 13% of the largest."}, "cohesion": {"method": "The cell is parted between its two materials by 13 Å of vacuum, with a dipole correction, and relaxed. The change in the work of separation is the guest's energy on the faces less that in its lowest form at the interface (Rice and Wang's measure), so a positive one strengthens it and a negative one embrittles it. This is ideal brittle parting, with no plasticity, and it matters only as far as the guest gathers there. r²SCAN relaxed 4 of the potential's forms on the faces. The two materials stay joined at the cell's second interface.", "lab_check": "This sort missed its lab check, of the sign of a guest's effect on adhesion. With the guest in the lowest form that counted on either face, r²SCAN (in some cases r²SCAN+rVV10) had the right sign in 12 of 13 cases where it lowers a measured adhesion, and in 6 of 11 where it raises one (3 of 11 before we found values on oxides' faces unsound, and stopped counting them). With the guest kept on the wire's face those were 9 of 13 and 9 of 11. Most of the measurements are loose, and a bare face can be far more reactive than a real one.", "doubts": ["Some of these results are doubtful; see the notes after them."], "with_the_guest_on_the_face_of_the_wire": {"form": "added, 1.8 Å beyond the outermost plane of the face of Cu", "r²SCAN": {"guest_to_neighbours_A": {"Cu": [2.34, 2.34, 2.34]}, "largest_move_of_the_host_A": 0.14, "guest_Bader_charge_e": -0.5, "change_in_work_function_eV": 0.19, "segregation_energy_eV": -2.34}, "change_in_work_of_separation_eV_per_guest": {"r²SCAN": -1.48, "PBEsol": -1.27, "RPBE": -1.13}, "at_this_coverage": {"r²SCAN": {"J_m2": -0.31, "percent_of_the_clean_work": -8.8}}, "agreement": "The methods agree on the sign. In r²SCAN, PBEsol and RPBE it lowers the work of this parting, which isn't the easiest. They span 0.35 eV, or 24% of the largest."}, "with_the_guest_on_the_face_of_the_other_material": {"form": "added, 1.9 Å beyond the outermost plane of the face of Ta", "r²SCAN": {"guest_to_neighbours_A": {"Ta": [2.57, 2.57, 2.91, 2.91]}, "largest_move_of_the_host_A": 0.12, "guest_Bader_charge_e": -0.98, "change_in_work_function_eV": 0.01, "segregation_energy_eV": -4.33}, "change_in_work_of_separation_eV_per_guest": {"r²SCAN": -3.48, "PBEsol": -3.17, "RPBE": -3.09}, "at_this_coverage": {"r²SCAN": {"J_m2": -0.72, "percent_of_the_clean_work": -20.6}}, "agreement": "The methods agree on the sign. In r²SCAN, PBEsol and RPBE it lowers the work of separation of the interface. They span 0.39 eV, or 11% of the largest."}, "notes_on_the_results": {"doubts": ["The clean Cu parts more easily within itself, so this isn't where the joint would break, and its own atoms may also gain by staying on the other face."]}}, "structure": {"about": "The lowest form at the interface, relaxed in r²SCAN, in Å, from the guest outwards. The interface is normal to z.", "cell": [[7.585, 4.379, 0.0], [-2.528, 8.758, 0.0], [0.913, 1.747, 23.986]], "atoms": "Se 0.00 0.00 0.00; Cu -2.29 0.45 -0.54; Cu -1.10 -2.11 -0.32; Ta 1.54 0.51 1.93; Cu 1.90 -1.89 -0.30; Ta -1.89 -0.47 1.92; Cu 0.35 -1.18 -2.47; Cu 1.51 2.40 -0.46; Cu -0.92 2.66 -0.73; Ta 0.44 -2.17 1.91; Ta -0.87 2.21 1.79; Cu -0.91 1.05 -2.65; Cu 3.04 0.36 -0.34; Cu 1.64 1.01 -2.56; Cu -2.19 -1.16 -2.53; Cu -3.50 -1.80 -0.41; Cu 2.91 -1.15 -2.50; Cu 0.53 -3.96 -0.39; Ta -0.18 0.04 4.19; Cu 0.39 3.20 -2.71; Cu -3.33 2.56 -0.52; Cu -0.91 -3.35 -2.50; Ta 3.71 -1.27 1.86; Ta 2.50 3.13 1.85; Cu -3.44 1.05 -2.63; Cu 1.64 -3.31 -2.58; Ta -2.86 -3.05 1.88; Ta -4.10 1.37 1.80; Cu 0.49 4.63 -0.72; Cu -0.92 -0.45 -4.61; Cu -2.18 3.27 -2.67; Cu -2.12 -4.23 -0.43; Cu 4.31 -2.00 -0.57; Cu 1.59 -0.46 -4.57; Ta 2.09 -1.72 4.18; Ta 0.82 2.68 4.12; Cu 2.87 3.19 -2.57; Cu 0.37 1.74 -4.69; Ta -1.19 -2.59 4.18; Ta -2.46 1.79 4.11; Ta -0.59 -4.77 1.85; Ta 0.14 4.85 1.79; Cu 0.32 -2.63 -4.60; Ta 3.10 0.92 4.21; Cu -3.43 -3.34 -2.49; Cu -2.17 1.77 -4.69; Cu 2.87 4.64 -0.53; Ta -3.48 -0.84 4.17; Cu 2.88 1.75 -4.62; Cu -2.20 -2.64 -4.59; Cu -3.44 -0.44 -4.64; Cu 2.87 -2.62 -4.65; Cu 4.12 -0.43 -4.61; Ta -1.45 4.41 4.12; Cu -0.90 3.96 -4.69; Cu 1.67 5.42 -2.70; Cu 1.64 3.95 -4.71; Cu -2.15 -5.53 -2.62; Ta 1.46 0.50 6.51; Cu 0.33 0.28 -6.70; Ta -1.82 -0.39 6.49; Cu -0.92 -4.80 -4.66; Ta 0.45 -2.13 6.50; Ta -0.82 2.24 6.43; Cu -4.69 1.77 -4.70; Ta 1.83 5.30 4.10; Cu -0.95 -1.91 -6.66; Ta -2.21 -5.21 4.15; Cu -2.18 0.30 -6.71; Cu 1.57 -1.91 -6.66; Cu 2.83 0.28 -6.66; Cu -0.91 2.49 -6.74; Cu 1.61 2.48 -6.74; Ta 3.74 -1.27 6.47; Ta 2.47 3.12 6.46; Ta -2.83 -3.02 6.51; Ta -4.09 1.37 6.43; Cu -3.47 -1.90 -6.68; Cu 0.33 -4.09 -6.70; Cu -3.44 2.49 -6.74; Ta -0.56 -4.76 6.45; Ta 0.20 4.87 6.43; Cu 4.12 -1.90 -6.70; Cu -2.22 -4.10 -6.67; Cu 0.35 4.67 -6.73; Cu -4.69 0.30 -6.76; Ta -0.19 0.10 8.81; Cu 0.30 -1.19 -8.73; Cu -0.94 1.03 -8.79; Cu 1.58 1.01 -8.78; Cu -2.22 -1.16 -8.74; Ta 2.12 -1.70 8.76; Ta 0.82 2.72 8.74; Cu 2.82 -1.20 -8.70; Ta -2.47 1.81 8.71; Ta -1.16 -2.59 8.82; Ta 3.10 0.92 8.79; Cu 0.34 3.21 -8.82; Cu -0.96 -3.38 -8.71; Ta -3.49 -0.83 8.75; Cu 1.59 -3.38 -8.74; Cu -3.45 1.03 -8.84; Cu -2.19 3.20 -8.80; Cu 2.87 3.22 -8.81; Ta -1.42 4.43 8.71; Cu -3.50 -3.37 -8.70; Ta 1.85 5.32 8.72; Ta -2.18 -5.22 8.76; Cu 1.60 5.39 -8.79; Cu -2.21 -5.57 -8.74; Cu -0.96 -0.43 -10.79; Cu 1.58 -0.48 -10.78; Cu 0.31 1.73 -10.88; Cu 0.31 -2.70 -10.74; Cu -1.13 2.10 10.93; Cu -2.25 -2.62 -10.69; Cu -2.43 -0.09 11.01; Cu -0.03 -0.25 11.31; Cu -2.21 1.77 -10.96; Cu 1.04 -2.48 11.02; Cu 2.86 1.76 -10.84; Cu 1.30 1.89 11.13; Cu 2.39 -0.25 11.12; Cu 2.81 -2.66 -10.79; Cu -3.46 -0.41 -10.92; Cu -0.96 3.92 -10.89; Cu -1.40 -2.32 11.33; Cu 1.57 3.91 -10.90; Cu 0.05 4.29 10.94; Cu -3.94 1.92 10.95; Cu 3.70 -2.27 11.03; Cu -0.25 -4.64 10.93; Cu -0.97 -4.87 -10.79; Cu 3.77 2.06 11.11; Cu -4.77 1.72 -10.88; Cu 2.51 4.11 11.01; Cu 4.87 -0.07 11.16; Cu -3.53 -4.84 -10.70"}, "run_times": ["relaxations with the learned potential PET-MAD, which propose the guest's sites, 3 runs (108 to 138 atoms): 85 to 388 s each on 16 vCPUs (AMD EPYC, Intel Xeon).", "r²SCAN relaxation, 13 runs (108 to 138 atoms): 95 to 601 s each on 8 vCPUs (AMD EPYC).", "r²SCAN single point, with a search for lower electronic states, in the DFT code, 2 runs (108 atoms): 354 to 382 s each on 16 vCPUs (AMD EPYC).", "PBEsol stresses of the perfect crystal, for its lattice, in the DFT code (1 atoms): 4 s on 16 vCPUs (AMD EPYC).", "PBEsol single point, with a search for lower electronic states, in the DFT code, 2 runs (108 atoms): 319 to 349 s each on 8 vCPUs (AMD EPYC).", "RPBE stresses of the perfect crystal, for its lattice, in the DFT code (1 atoms): 5 s on 16 vCPUs (AMD EPYC).", "RPBE single point, with a search for lower electronic states, in the DFT code, 2 runs (108 atoms): 454 to 466 s each on 8 vCPUs (AMD EPYC).", "r²SCAN single point, with a search for lower electronic states, in the DFT code (138 atoms): 59 s on one H200.", "r²SCAN single point, with a search for lower electronic states, in the DFT code, 11 runs (138 to 139 atoms): 59 to 113 s each on one H100.", "PBEsol single point, with a search for lower electronic states, in the DFT code (138 atoms): 742 s on 16 vCPUs (Intel Xeon 6975P-C).", "PBEsol single point, with a search for lower electronic states, in the DFT code, 5 runs (138 to 139 atoms): 29 to 37 s each on one H100.", "RPBE single point, with a search for lower electronic states, in the DFT code (138 atoms): 840 s on 16 vCPUs (Intel Xeon 6975P-C).", "RPBE single point, with a search for lower electronic states, in the DFT code, 4 runs (138 to 139 atoms): 28 to 42 s each on one H100.", "r²SCAN relaxation (138 atoms): 17 s on one H200.", "r²SCAN relaxation, 3 runs (138 to 139 atoms): 426 to 1,018 s each on 16 vCPUs (Intel Xeon 6975P-C, Intel Xeon Platinum 8488C).", "r²SCAN relaxation, 2 runs (138 to 139 atoms): 16 to 18 s each on one H100.", "RPBE single point, with a search for lower electronic states, in the DFT code (138 atoms): 44 s on one H200."]}